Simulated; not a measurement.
{"formula": "Sr2RhSi", "space_group": "Amm2", "property": "plasma frequency and Fermi velocity", "method": {"name": "r²SCAN", "program": "The DFT code and BoltzTraP2 26.3.1", "known_error": "In our tests on 28 metals, its plasma frequencies missed the measured ones by 13% in the median and were mostly too high, most of all in the magnets Fe and FeSn, at 1.7 and 2.6 times the measured."}, "notes": ["BoltzTraP2 interpolated the bands from 774 irreducible k-points. The sums over the Fermi surface are at 300 K, without spin–orbit coupling. The plasma frequency is Drude's, unscreened. All electrons are taken to have one mean free path λ, which isn't calculated. Correlations that make electrons heavier are left out."], "caution": "Some of these results are doubtful; see the notes after them.", "structure": {"cell": {"a": 4.234, "b": 4.833, "c": 10.899}, "sites": [["Sr", "2a", 0, 0, 0], ["Sr", "2b", 0.5, 0, 0.2881], ["Rh", "2a", 0, 0, 0.6875], ["Si", "2b", 0.5, 0, 0.5976]], "relaxed_in": "r²SCAN", "starting_structure": "a calculated one from the Alexandria database"}, "values": {"plasma_frequency_eV": 3.53, "rms_fermi_velocity_1e5_m_per_s": 5.49, "resistivity_times_mean_free_path_1e-16_ohm_m2": 23.7, "lowest_plasma_frequency_eV": 1.45, "highest_plasma_frequency_eV": 5.71, "resistivity_times_mean_free_path_along_best_axis_1e-16_ohm_m2": 9.9, "resistivity_times_mean_free_path_along_worst_axis_1e-16_ohm_m2": 92.3}, "ground_state": {"method": "r²SCAN", "program": "dft", "energy_above_hull_meV_per_atom": 83, "magnetic_order": "none"}, "notes_on_the_results": {"notes": ["The plasma frequency is 5.71 eV along a, 1.66 along b and 1.45 along c, with a root mean square of 3.53. On their own k-mesh, these sums have 0.44 states per eV and atom at the Fermi level.", "The resistivity times λ is 9.90 × 10⁻¹⁶ Ω m² along a, 68.5 along b and 92.3 along c, with a harmonic mean of 23.7.", "Its free electrons move almost only along one direction. Such a metal often opens a gap by a Peierls distortion, which needs a larger cell or less symmetry than the relaxation allows.", "The remaining notes are on the crystal's structure and ground state.", "Another structure of this formula, one from Alexandria in space group R3m, lies 39 meV per atom below the crystal."]}, "run_times": {"this_property": ["r²SCAN single point with band energies, 4 runs (4 atoms, 420 k-points): from 10 s (bands at 302 k-points) to 32 s (bands at 320 k-points) on 4 vCPUs, summing to 71 s.", "r²SCAN single point with band energies (4 atoms, 420 k-points, bands at 774 k-points): 5 s on 16 vCPUs (AMD EPYC).", "BoltzTraP2, band interpolation and Boltzmann transport, 3 runs (4 atoms, 3 bands): from 3 s (125 irreducible k-points) to 4 s (774 irreducible k-points) on 4 vCPUs (Intel Xeon), summing to 10 s.", "Together these used 6.7 vCPU-minutes."]}}